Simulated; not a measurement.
{"series": "Reduction of Ti(IV) with 2 × L, at a net charge of −1, to Ti(III), with no proton", "what_changes": "the ligand L", "about": "These values are gathered from the members' own records, and the series may have further members that aren't given here. A pair of members is compared in the methods that have both. The methods disagree on it if two put it in opposite orders, each by more than any stated margin, and it's otherwise too close to tell if one is within that margin. Signs are counted likewise. A percentage is null where the mean size is within the margin. Agreement between methods doesn't show that they're right.", "quantities": [{"quantity": "standard potential against the hydrogen electrode, in V, with 12 outer waters", "methods_and_checks": ["Single points in def2-TZVPD and SMD water, with any CCSD(T) in a local approximation (DLPNO) and near its basis limit, on B3LYP-D4's structures and vibrations of the lowest forms that a learned potential proposed, at 25 °C. Any CCSD(T) has ωB97M-V's outer waters. All methods share their arrangements, which scatter by about 6 kJ/mol a solute, so small differences between members may be chance. Against 76 potentials that were measured, or follow from measured constants, ωB97M-V's values with 12 outer waters were 0.20 V off on average (34% of their mean size), with a mean error of +0.12. The other methods' average misses were: PBE0-D3(BJ) 0.19, r²SCAN-D4 0.31, CCSD(T) 0.08 (on 12). Between like-charged cases that differ only in the ion or the ligand, the 104 changes were off by 35% of their measured mean size, and 96% of the 83 of 0.2 V or more had the right sign. Within one oxidation state, the 46 changes were off by 14% of their measured mean size, and 100% of the 35 of 0.2 V or more had the right sign. The check of ωB97M-V, whose marks were 0.3 V, 50% and 85%, was passed."], "members": [{"member": "chloride", "note": "[TiOCl₂(OH)(H₂O)₂]⁻ + e⁻ ⇌ [TiCl₂(OH)₃(H₂O)]²⁻.", "ωB97M-V": -0.5, "PBE0-D3(BJ)": -0.62, "r²SCAN-D4": -1.01}, {"member": "fluoride", "note": "[TiF₂(OH)₃(H₂O)]⁻ + e⁻ ⇌ [TiF₂(OH)₃(H₂O)]²⁻.", "ωB97M-V": -0.78, "PBE0-D3(BJ)": -0.9, "r²SCAN-D4": -1.39}], "agreement": {"margin": 0.05, "all methods": {"on_each_member's_sign": {"agree": 2, "disagree": 0}, "on_each_pair's_order": {"agree": 1, "disagree": 0}}, "PBE0-D3(BJ) against ωB97M-V": {"on_each_member's_sign": {"agree": 2, "disagree": 0}, "on_each_pair's_order": {"agree": 1, "disagree": 0}, "mean_difference": -0.12, "mean_absolute_difference_as_percent_of_the_mean_size": 18.8, "mean_absolute_difference_in_changes_between_members_as_percent_of_their_mean_size": 0.0}, "r²SCAN-D4 against ωB97M-V": {"on_each_member's_sign": {"agree": 2, "disagree": 0}, "on_each_pair's_order": {"agree": 1, "disagree": 0}, "mean_difference": -0.56, "mean_absolute_difference_as_percent_of_the_mean_size": 87.5, "mean_absolute_difference_in_changes_between_members_as_percent_of_their_mean_size": 35.7}}}, {"quantity": "standard potential against the hydrogen electrode, in V, with no outer waters", "methods_and_checks": ["Single points in def2-TZVPD and SMD water, with any CCSD(T) in a local approximation (DLPNO) and near its basis limit, on B3LYP-D4's structures and vibrations of the lowest forms that a learned potential proposed, at 25 °C. Each species' form was chosen by ωB97M-V, allowing for outer waters, and so needn't be its lowest without them, or in another method. Against 76 potentials that were measured, or follow from measured constants, ωB97M-V's values with no outer waters were 0.47 V off on average (83% of their mean size), with a mean error of +0.43. The other methods' average misses were: PBE0-D3(BJ) 0.36, r²SCAN-D4 0.27, LC-ωPBE-D3(BJ) 0.44, CCSD(T) 0.29 (on 12). Between like-charged cases that differ only in the ion or the ligand, the 104 changes were off by 29% of their measured mean size, and 99% of the 83 of 0.2 V or more had the right sign. Within one oxidation state, the 46 changes were off by 18% of their measured mean size, and 100% of the 35 of 0.2 V or more had the right sign. The check of ωB97M-V, whose marks were 0.3 V, 50% and 85%, was missed."], "members": [{"member": "chloride", "note": "[TiOCl₂(OH)(H₂O)₂]⁻ + e⁻ ⇌ [TiCl₂(OH)₃(H₂O)]²⁻.", "ωB97M-V": -0.8, "PBE0-D3(BJ)": -1.1, "r²SCAN-D4": -1.49, "LC-ωPBE-D3(BJ)": -0.93}, {"member": "fluoride", "note": "[TiF₂(OH)₃(H₂O)]⁻ + e⁻ ⇌ [TiF₂(OH)₃(H₂O)]²⁻.", "ωB97M-V": -1.37, "PBE0-D3(BJ)": -1.73, "r²SCAN-D4": -2.2, "LC-ωPBE-D3(BJ)": -1.45}], "agreement": {"margin": 0.05, "all methods": {"on_each_member's_sign": {"agree": 2, "disagree": 0}, "on_each_pair's_order": {"agree": 1, "disagree": 0}}, "PBE0-D3(BJ) against ωB97M-V": {"on_each_member's_sign": {"agree": 2, "disagree": 0}, "on_each_pair's_order": {"agree": 1, "disagree": 0}, "mean_difference": -0.33, "mean_absolute_difference_as_percent_of_the_mean_size": 30.4, "mean_absolute_difference_in_changes_between_members_as_percent_of_their_mean_size": 10.5}, "r²SCAN-D4 against ωB97M-V": {"on_each_member's_sign": {"agree": 2, "disagree": 0}, "on_each_pair's_order": {"agree": 1, "disagree": 0}, "mean_difference": -0.76, "mean_absolute_difference_as_percent_of_the_mean_size": 70.0, "mean_absolute_difference_in_changes_between_members_as_percent_of_their_mean_size": 24.6}, "LC-ωPBE-D3(BJ) against ωB97M-V": {"on_each_member's_sign": {"agree": 2, "disagree": 0}, "on_each_pair's_order": {"agree": 1, "disagree": 0}, "mean_difference": -0.105, "mean_absolute_difference_as_percent_of_the_mean_size": 9.7, "mean_absolute_difference_in_changes_between_members_as_percent_of_their_mean_size": 8.8}}}]}